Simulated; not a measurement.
{"formula": "KMoO(PO4)Cl", "space_group": "P4/nmm", "property": "electronic permittivity and Born charges", "method": {"name": "HSE06 perturbation theory, with the ions held, on the structure from r²SCAN+U (U = 2.7 eV on Mo), in its magnetic order and averaged over that order's domains", "program": "dft", "known_error": "In our tests of HSE06 on 15 magnetic insulators, beside four in which it gave no value or didn't finish, the electronic permittivity was typically 6% from the measured one, and no crystal's mean error was much over 10%, except in two compounds of Eu, whose values were 20 and 51% too high, but no tested crystal had a moment on a 4d or 5d metal."}, "notes": ["The indices and the reflectance, at normal incidence, hold well below the gap and above the vibrations, and the polarisability is by Clausius and Mossotti's relation. A single permittivity is a mean over directions, and the single index and the reflectance follow from the mean electronic permittivity. The principal indices are listed lowest first, and the birefringence is their spread.", "Tensors have x along a and y in the plane of a and b, and a Born tensor is that of the atom at its site's listed position, with a row for each direction of the field. An element's sites are numbered in the structure's order.", "The structure's stability wasn't tested in HSE06.", "The remaining notes are on the crystal's structure and ground state.", "The gap in r²SCAN+U may be too narrow, but a U on Mo or W can also open a gap in a crystal that is really a metal.", "r²SCAN+U can choose the wrong magnetic order, or give one to a crystal that really has none.", "A U can give moments to a compound with one d electron that really has none, as it does the metal SrVO₃, and VO₂, whose ions really pair."], "structure": {"origin_choice": 2, "cell": {"a": 6.464, "c": 7.342}, "sites": [["K", "2a", 0.75, 0.25, 0], ["Mo", "2c", 0.25, 0.25, 0.4073], ["P", "2b", 0.75, 0.25, 0.5], ["O", "2c", 0.25, 0.25, 0.6332], ["O", "8i", 0.25, 0.5625, 0.3716], ["Cl", "2c", 0.25, 0.25, 0.0518]], "relaxed_in": "r²SCAN+U (U = 2.7 eV on Mo)", "starting_structure": "a calculated one from the Materials Project"}, "values": {"electronic_permittivity": 2.81, "refractive_index": 1.68, "principal_refractive_indices": [1.641, 1.695, 1.695], "birefringence": 0.054, "reflectance_below_the_gap": 0.064, "electronic_polarisability_Å3_per_formula_unit": 13.8, "electronic_permittivity_tensor": [[2.87, 0, 0], [0, 2.87, 0], [0, 0, 2.69]], "born_charges_e": [{"site": "K", "mean": 1.23, "tensor": [[1.17, 0, 0], [0, 1.17, 0], [0, 0, 1.36]]}, {"site": "Mo", "mean": 4.85, "tensor": [[5.17, 0, 0], [0, 5.17, 0], [0, 0, 4.2]]}, {"site": "P", "mean": 4.17, "tensor": [[4.98, 0, 0], [0, 4.98, 0], [0, 0, 2.54]]}, {"site": "O1", "mean": -1.09, "tensor": [[-0.65, 0, 0], [0, -0.65, 0], [0, 0, -1.96]]}, {"site": "O2", "mean": -2.0, "tensor": [[-1.05, 0, 0], [0, -3.84, -0.7], [0, -0.4, -1.1]]}, {"site": "Cl", "mean": -1.18, "tensor": [[-0.88, 0, 0], [0, -0.88, 0], [0, 0, -1.76]]}]}, "ground_state": {"method": "r²SCAN+U", "program": "dft", "energy_above_hull_meV_per_atom": 0, "magnetic_order": "antiferromagnetic"}, "run_times": {"this_property": ["HSE06 single point (36 atoms, 2×2×2 k-mesh, spin-polarised): 5.2 min on 16 vCPUs (Intel Xeon).", "HSE06 DFPT permittivity and Born charges with their ground state (36 atoms, 2×2×2 k-mesh, further k-points of its own for the field's response, spin-polarised): 7.2 min on 32 vCPUs (AMD EPYC).", "Together these used 5.2 vCPU-hours."]}}